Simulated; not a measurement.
{"material": "amorphous Si₀.₉Nb₀.₁O₂.₀₅ on GaN", "family": "amorphous insulators on GaN and silicon carbide", "design": {"channel": "GaN", "host": "Si", "guest": "Nb", "share": 0.1, "nitrogen": 0}, "what": "one periodic stack of amorphous Si₀.₉Nb₀.₁O₂.₀₅ and GaN(0001), with two interfaces", "formula": "Ga120Nb4H18N120O89Si35", "method": "Quenched from the melt with the learned potential PET-MAD, and partly relaxed in r²SCAN with the channel's inner planes held. The barriers use this stack's line-up, HSE06 edges for the channel, and dielectric-dependent PBE0 edges for the vibrating glass. The channel is two mirrored halves, whose backs are capped with hydrogen and face each other across a gap.", "check_against_measurements": {"summary": "Barriers for holes were compared with 18 photoemission values from three groups, mostly of simple oxides on GaN. A change of insulator within one group's values was 0.63 eV off, against 1.03 eV for predicting no change, but among the metal oxides alone it was hardly better than predicting no change. Barriers for electrons failed the same check (1.6 eV off, no better than no change), and oxynitrides, the interface's own dipole and the other properties are unchecked.", "properties": {"barrier for holes": {"bar": "missed, with an error in a change of 0.63 eV, where 0.5 was allowed and predicting no change gives 1.03", "least_change_taken_as_resolved": "0.65 eV"}}, "failed": {"barrier for electrons": "an error in a change of 1.63 eV, against a bar of 0.50 and 1.60 for predicting no change"}}, "known_limit": "Against 12 measured cases on GaN and SiC, ten of this method's conduction edges were within about 0.8 eV, as often high as low. MgO's was about 3 eV too low, and that of an oxide of Al and Ti 1.5 eV too high. So a change in the barrier for electrons between insulators was no better than predicting none.", "caveats": ["By our own rule, a cell is partly crystallised if its cations' strongest Bragg peak is over half a perfect crystal's. Glassy ones have 0.15 to 0.4 of it, and some lie between.", "The hybrid's gaps of these glasses can miss those of real films by about 2 eV either way. Silica's is 9.9 eV against a measured 8.9 (Afanas'ev and Stesmans, 2000), and MgO's barriers on GaN are 2.3 eV for holes and 0.1 for electrons, against a measured 1.2 and 2.8 (Supardan and colleagues, 2019)."], "against_photoemission": "This very pair wasn't compared. In the check's SiO₂ on GaN, the barrier for holes is within 0.1 eV of the median of 2 series of measurements (whose values span 1.2 eV). This design may miss by another amount.", "quench_ps": 13.8, "partly_crystallised": false, "strongest_bragg_peak_of_the_cations": 0.326, "barriers_ev": {"electrons": 2.62, "holes": 2.834}, "r2scan_gap_at_one_k_point_ev": 2.348, "largest_force_left_ev_angstrom": 0.112, "structure_from_learned_potential": {"lattice_angstrom": [[9.567, 5.524, 0.0], [-9.567, 5.524, 0.0], [0.0, 0.0, 46.86]], "sites_fractional": [["Ga", 0.9978, 0.5002, 0.5977], ["Ga", 0.16, 0.8297, 0.596], ["Ga", 0.9919, 0.9961, 0.6001], ["Ga", 0.1656, 0.3333, 0.5927], ["Ga", 0.3381, 0.673, 0.605], ["Ga", 0.3247, 0.1695, 0.6002], ["Ga", 0.5046, 0.4977, 0.5991], ["Ga", 0.6641, 0.8362, 0.5965], ["Ga", 0.4884, 0.985, 0.5972], ["Ga", 0.6595, 0.3253, 0.6005], ["Ga", 0.8279, 0.6617, 0.5992], ["Ga", 0.8314, 0.1667, 0.599], ["N", 0.171, 0.6667, 0.5855], ["N", 0.3266, 0.0027, 0.5859], ["N", 0.1574, 0.1624, 0.5846], ["N", 0.3358, 0.5011, 0.5871], ["N", 0.4939, 0.8238, 0.583], ["N", 0.4948, 0.3263, 0.585], ["N", 0.6668, 0.669, 0.5851], ["N", 0.8325, 0.0024, 0.5846], ["N", 0.6583, 0.1562, 0.5855], ["N", 0.8257, 0.4929, 0.5851], ["N", 0.9952, 0.8326, 0.5848], ["N", 0.9995, 0.3349, 0.5844], ["Ga", 0.169, 0.6666, 0.5439], ["Ga", 0.3329, 0.0013, 0.5436], ["Ga", 0.1655, 0.1645, 0.5429], ["Ga", 0.336, 0.503, 0.544], ["Ga", 0.4985, 0.8314, 0.5427], ["Ga", 0.4997, 0.332, 0.5438], ["Ga", 0.6672, 0.6672, 0.5435], ["Ga", 0.8336, 0.0007, 0.5434], ["Ga", 0.6655, 0.1654, 0.5439], ["Ga", 0.8316, 0.4988, 0.5437], ["Ga", 0.9988, 0.8333, 0.5433], ["Ga", 0.9987, 0.3335, 0.5426], ["N", 0.0, 0.5, 0.5297], ["N", 0.1667, 0.8333, 0.5297], ["N", 0.0, 0.0, 0.5297], ["N", 0.1667, 0.3333, 0.5297], ["N", 0.3333, 0.6667, 0.5297], ["N", 0.3333, 0.1667, 0.5297], ["N", 0.5, 0.5, 0.5297], ["N", 0.6667, 0.8333, 0.5297], ["N", 0.5, 0.0, 0.5297], ["N", 0.6667, 0.3333, 0.5297], ["N", 0.8333, 0.6667, 0.5297], ["N", 0.8333, 0.1667, 0.5297], ["Ga", 0.0, 0.5, 0.4879], ["Ga", 0.1667, 0.8333, 0.4879], ["Ga", 0.0, 0.0, 0.4879], ["Ga", 0.1667, 0.3333, 0.4879], ["Ga", 0.3333, 0.6667, 0.4879], ["Ga", 0.3333, 0.1667, 0.4879], ["Ga", 0.5, 0.5, 0.4879], ["Ga", 0.6667, 0.8333, 0.4879], ["Ga", 0.5, 0.0, 0.4879], ["Ga", 0.6667, 0.3333, 0.4879], ["Ga", 0.8333, 0.6667, 0.4879], ["Ga", 0.8333, 0.1667, 0.4879], ["N", 0.1667, 0.6667, 0.4742], ["N", 0.3333, 1.0, 0.4742], ["N", 0.1667, 0.1667, 0.4742], ["N", 0.3333, 0.5, 0.4742], ["N", 0.5, 0.8333, 0.4742], ["N", 0.5, 0.3333, 0.4742], ["N", 0.6667, 0.6667, 0.4742], ["N", 0.8333, 1.0, 0.4742], ["N", 0.6667, 0.1667, 0.4742], ["N", 0.8333, 0.5, 0.4742], ["N", 0.0, 0.8333, 0.4742], ["N", 1.0, 0.3333, 0.4742], ["Ga", 0.1667, 0.6667, 0.4325], ["Ga", 0.3333, 1.0, 0.4325], ["Ga", 0.1667, 0.1667, 0.4325], ["Ga", 0.3333, 0.5, 0.4325], ["Ga", 0.5, 0.8333, 0.4325], ["Ga", 0.5, 0.3333, 0.4325], ["Ga", 0.6667, 0.6667, 0.4325], ["Ga", 0.8333, 1.0, 0.4325], ["Ga", 0.6667, 0.1667, 0.4325], ["Ga", 0.8333, 0.5, 0.4325], ["Ga", 0.0, 0.8333, 0.4325], ["Ga", 1.0, 0.3333, 0.4325], ["N", 0.0, 0.5, 0.4188], ["N", 0.1667, 0.8333, 0.4188], ["N", 0.0, 0.0, 0.4188], ["N", 0.1667, 0.3333, 0.4188], ["N", 0.3333, 0.6667, 0.4188], ["N", 0.3333, 0.1667, 0.4188], ["N", 0.5, 0.5, 0.4188], ["N", 0.6667, 0.8333, 0.4188], ["N", 0.5, 0.0, 0.4188], ["N", 0.6667, 0.3333, 0.4188], ["N", 0.8333, 0.6667, 0.4188], ["N", 0.8333, 0.1667, 0.4188], ["Ga", 0.0, 0.5, 0.3771], ["Ga", 0.1667, 0.8333, 0.3771], ["Ga", 0.0, 0.0, 0.3771], ["Ga", 0.1667, 0.3333, 0.3771], ["Ga", 0.3333, 0.6667, 0.3771], ["Ga", 0.3333, 0.1667, 0.3771], ["Ga", 0.5, 0.5, 0.3771], ["Ga", 0.6667, 0.8333, 0.3771], ["Ga", 0.5, 0.0, 0.3771], ["Ga", 0.6667, 0.3333, 0.3771], ["Ga", 0.8333, 0.6667, 0.3771], ["Ga", 0.8333, 0.1667, 0.3771], ["N", 0.1667, 0.6667, 0.3634], ["N", 0.3333, 1.0, 0.3634], ["N", 0.1667, 0.1667, 0.3634], ["N", 0.3333, 0.5, 0.3634], ["N", 0.5, 0.8333, 0.3634], ["N", 0.5, 0.3333, 0.3634], ["N", 0.6667, 0.6667, 0.3634], ["N", 0.8333, 1.0, 0.3634], ["N", 0.6667, 0.1667, 0.3634], ["N", 0.8333, 0.5, 0.3634], ["N", 0.0, 0.8333, 0.3634], ["N", 1.0, 0.3333, 0.3634], ["H", 0.3333, 1.0, 0.3416], ["H", 0.1667, 0.1667, 0.3416], ["H", 0.3333, 0.5, 0.3416], ["H", 0.5, 0.8333, 0.3416], ["H", 0.6667, 0.6667, 0.3416], ["H", 0.6667, 0.1667, 0.3416], ["H", 0.8333, 0.5, 0.3416], ["H", 0.0, 0.8333, 0.3416], ["H", 1.0, 0.3333, 0.3416], ["Ga", 0.0047, 0.5002, 0.0026], ["Ga", 0.1683, 0.8337, 0.0025], ["Ga", 0.0051, 0.9986, 0.003], ["Ga", 0.168, 0.3284, 0.9993], ["Ga", 0.3349, 0.6684, 0.9987], ["Ga", 0.3376, 0.1712, 0.0007], ["Ga", 0.5101, 0.5017, 0.999], ["Ga", 0.6748, 0.8374, 0.9983], ["Ga", 0.4972, 0.9961, 0.9978], ["Ga", 0.6684, 0.3308, 0.9986], ["Ga", 0.8368, 0.6654, 0.004], ["Ga", 0.8394, 0.1701, 0.9998], ["N", 0.1709, 0.6694, 0.0147], ["N", 0.3341, 0.0021, 0.0136], ["N", 0.17, 0.1684, 0.0146], ["N", 0.3363, 0.4988, 0.0106], ["N", 0.5052, 0.8331, 0.0123], ["N", 0.507, 0.3361, 0.0142], ["N", 0.6722, 0.6722, 0.0142], ["N", 0.8386, 0.0028, 0.0136], ["N", 0.6662, 0.1618, 0.012], ["N", 0.8337, 0.4962, 0.0149], ["N", 0.0033, 0.831, 0.0164], ["N", 0.0077, 0.3345, 0.0145], ["Ga", 0.1675, 0.6671, 0.0559], ["Ga", 0.3341, 0.0008, 0.0554], ["Ga", 0.1676, 0.1676, 0.0559], ["Ga", 0.3338, 0.4999, 0.0542], ["Ga", 0.5012, 0.8337, 0.0544], ["Ga", 0.5019, 0.3344, 0.0553], ["Ga", 0.6669, 0.6679, 0.0555], ["Ga", 0.8332, 0.0001, 0.0553], ["Ga", 0.6662, 0.1659, 0.0544], ["Ga", 0.8326, 0.4985, 0.0559], ["Ga", 0.0007, 0.833, 0.057], ["Ga", 0.0012, 0.3329, 0.0557], ["N", 0.0, 0.5, 0.0691], ["N", 0.1667, 0.8333, 0.0691], ["N", 0.0, 0.0, 0.0691], ["N", 0.1667, 0.3333, 0.0691], ["N", 0.3333, 0.6667, 0.0691], ["N", 0.3333, 0.1667, 0.0691], ["N", 0.5, 0.5, 0.0691], ["N", 0.6667, 0.8333, 0.0691], ["N", 0.5, 0.0, 0.0691], ["N", 0.6667, 0.3333, 0.0691], ["N", 0.8333, 0.6667, 0.0691], ["N", 0.8333, 0.1667, 0.0691], ["Ga", 0.0, 0.5, 0.1108], ["Ga", 0.1667, 0.8333, 0.1108], ["Ga", 0.0, 0.0, 0.1108], ["Ga", 0.1667, 0.3333, 0.1108], ["Ga", 0.3333, 0.6667, 0.1108], ["Ga", 0.3333, 0.1667, 0.1108], ["Ga", 0.5, 0.5, 0.1108], ["Ga", 0.6667, 0.8333, 0.1108], ["Ga", 0.5, 0.0, 0.1108], ["Ga", 0.6667, 0.3333, 0.1108], ["Ga", 0.8333, 0.6667, 0.1108], ["Ga", 0.8333, 0.1667, 0.1108], ["N", 0.1667, 0.6667, 0.1245], ["N", 0.3333, 1.0, 0.1245], ["N", 0.1667, 0.1667, 0.1245], ["N", 0.3333, 0.5, 0.1245], ["N", 0.5, 0.8333, 0.1245], ["N", 0.5, 0.3333, 0.1245], ["N", 0.6667, 0.6667, 0.1245], ["N", 0.8333, 1.0, 0.1245], ["N", 0.6667, 0.1667, 0.1245], ["N", 0.8333, 0.5, 0.1245], ["N", 0.0, 0.8333, 0.1245], ["N", 1.0, 0.3333, 0.1245], ["Ga", 0.1667, 0.6667, 0.1663], ["Ga", 0.3333, 1.0, 0.1663], ["Ga", 0.1667, 0.1667, 0.1663], ["Ga", 0.3333, 0.5, 0.1663], ["Ga", 0.5, 0.8333, 0.1663], ["Ga", 0.5, 0.3333, 0.1663], ["Ga", 0.6667, 0.6667, 0.1663], ["Ga", 0.8333, 1.0, 0.1663], ["Ga", 0.6667, 0.1667, 0.1663], ["Ga", 0.8333, 0.5, 0.1663], ["Ga", 0.0, 0.8333, 0.1663], ["Ga", 1.0, 0.3333, 0.1663], ["N", 0.0, 0.5, 0.1799], ["N", 0.1667, 0.8333, 0.1799], ["N", 0.0, 0.0, 0.1799], ["N", 0.1667, 0.3333, 0.1799], ["N", 0.3333, 0.6667, 0.1799], ["N", 0.3333, 0.1667, 0.1799], ["N", 0.5, 0.5, 0.1799], ["N", 0.6667, 0.8333, 0.1799], ["N", 0.5, 0.0, 0.1799], ["N", 0.6667, 0.3333, 0.1799], ["N", 0.8333, 0.6667, 0.1799], ["N", 0.8333, 0.1667, 0.1799], ["Ga", 0.0, 0.5, 0.2217], ["Ga", 0.1667, 0.8333, 0.2217], ["Ga", 0.0, 0.0, 0.2217], ["Ga", 0.1667, 0.3333, 0.2217], ["Ga", 0.3333, 0.6667, 0.2217], ["Ga", 0.3333, 0.1667, 0.2217], ["Ga", 0.5, 0.5, 0.2217], ["Ga", 0.6667, 0.8333, 0.2217], ["Ga", 0.5, 0.0, 0.2217], ["Ga", 0.6667, 0.3333, 0.2217], ["Ga", 0.8333, 0.6667, 0.2217], ["Ga", 0.8333, 0.1667, 0.2217], ["N", 0.1667, 0.6667, 0.2354], ["N", 0.3333, 1.0, 0.2354], ["N", 0.1667, 0.1667, 0.2354], ["N", 0.3333, 0.5, 0.2354], ["N", 0.5, 0.8333, 0.2354], ["N", 0.5, 0.3333, 0.2354], ["N", 0.6667, 0.6667, 0.2354], ["N", 0.8333, 1.0, 0.2354], ["N", 0.6667, 0.1667, 0.2354], ["N", 0.8333, 0.5, 0.2354], ["N", 0.0, 0.8333, 0.2354], ["N", 1.0, 0.3333, 0.2354], ["H", 0.3333, 1.0, 0.2571], ["H", 0.1667, 0.1667, 0.2571], ["H", 0.3333, 0.5, 0.2571], ["H", 0.5, 0.8333, 0.2571], ["H", 0.6667, 0.6667, 0.2571], ["H", 0.6667, 0.1667, 0.2571], ["H", 0.8333, 0.5, 0.2571], ["H", 0.0, 0.8333, 0.2571], ["H", 1.0, 0.3333, 0.2571], ["O", 0.6288, 0.7253, 0.8289], ["O", 0.1835, 0.8275, 0.7815], ["O", 0.6261, 0.0496, 0.7483], ["O", 0.3421, 0.6049, 0.6427], ["Si", 0.9937, 0.657, 0.6495], ["O", 0.0042, 0.5029, 0.9639], ["O", 0.4673, 0.9135, 0.7933], ["O", 0.7292, 0.1383, 0.7974], ["Nb", 0.0555, 0.8969, 0.7904], ["O", 0.6583, 0.2798, 0.6382], ["O", 0.3015, 0.1454, 0.8613], ["O", 0.9647, 0.3783, 0.7836], ["O", 0.1601, 0.8243, 0.9558], ["O", 0.3751, 0.7653, 0.7337], ["Si", 0.2853, 0.821, 0.8795], ["Si", 0.062, 0.3141, 0.8806], ["Si", 0.8399, 0.4876, 0.6942], ["Si", 0.5774, 0.4773, 0.6665], ["Si", 0.3436, 0.9482, 0.7875], ["Si", 0.1768, 0.1187, 0.8825], ["Si", 0.6485, 0.9245, 0.6643], ["O", 0.322, 0.8148, 0.9126], ["Si", 0.1967, 0.2293, 0.7734], ["O", 0.1113, 0.1824, 0.744], ["Si", 0.2959, 0.8865, 0.6527], ["O", 0.1411, 0.0912, 0.7941], ["O", 0.3923, 0.975, 0.8675], ["O", 0.8536, 0.6793, 0.8703], ["O", 0.5422, 0.2175, 0.8382], ["O", 0.0397, 0.968, 0.8749], ["O", 0.5124, 0.4924, 0.8022], ["O", 0.1721, 0.2603, 0.8785], ["O", 0.1759, 0.3408, 0.7917], ["Si", 0.3969, 0.8471, 0.7041], ["O", 0.8841, 0.2108, 0.9624], ["Si", 0.6967, 0.4046, 0.7471], ["O", 0.7247, 0.3826, 0.8754], ["O", 0.1832, 0.5259, 0.7541], ["O", 0.7303, 0.9393, 0.8879], ["Si", 0.3915, 0.0881, 0.8459], ["O", 0.4526, 0.0081, 0.7092], ["O", 0.1971, 0.5673, 0.8116], ["Nb", 0.0901, 0.0397, 0.7164], ["O", 0.6808, 0.8884, 0.7828], ["O", 0.3098, 0.6893, 0.9611], ["Si", 0.7201, 0.5261, 0.8788], ["O", 0.5926, 0.5081, 0.8581], ["O", 0.0061, 0.1143, 0.6914], ["O", 0.7994, 0.9817, 0.8331], ["O", 0.723, 0.3605, 0.7781], ["O", 0.6525, 0.0705, 0.6691], ["O", 0.86, 0.8244, 0.796], ["O", 0.9321, 0.0681, 0.9251], ["Si", 0.626, 0.9967, 0.7804], ["Si", 0.6942, 0.2666, 0.8518], ["O", 0.9273, 0.1915, 0.8659], ["Si", 0.251, 0.5672, 0.8441], ["O", 0.3074, 0.7165, 0.8592], ["O", 0.9842, 0.8849, 0.6904], ["O", 0.6036, 0.694, 0.9163], ["Nb", 0.8586, 0.5017, 0.9442], ["Si", 0.9277, 0.9713, 0.6712], ["O", 0.1209, 0.4568, 0.8632], ["O", 0.3063, 0.5586, 0.7015], ["O", 0.6963, 0.3465, 0.96], ["O", 0.5923, 0.2622, 0.7298], ["Si", 0.3245, 0.5977, 0.7356], ["O", 0.583, 0.4906, 0.6327], ["O", 0.6345, 0.8671, 0.6332], ["O", 0.9656, 0.9893, 0.6385], ["Si", 0.8105, 0.3071, 0.7962], ["O", 0.894, 0.6834, 0.965], ["Si", 0.5194, 0.1007, 0.7374], ["O", 0.1524, 0.2744, 0.9556], ["Si", 0.9926, 0.2197, 0.9392], ["Si", 0.343, 0.1755, 0.6663], ["O", 0.9214, 0.5246, 0.9099], ["Si", 0.7808, 0.0519, 0.862], ["Si", 0.286, 0.2594, 0.9388], ["O", 0.9207, 0.8213, 0.9221], ["O", 0.1364, 0.8147, 0.6394], ["Si", 0.5523, 0.5382, 0.9289], ["O", 0.8622, 0.2137, 0.6366], ["O", 0.4992, 0.8063, 0.6832], ["O", 0.3749, 0.5301, 0.8439], ["O", 0.716, 0.5137, 0.6838], ["O", 0.3607, 0.2269, 0.964], ["O", 0.4349, 0.5696, 0.7528], ["O", 0.2582, 0.1127, 0.6967], ["Si", 0.4821, 0.4675, 0.7684], ["O", 0.3925, 0.4083, 0.9233], ["O", 0.8204, 0.3398, 0.6828], ["Si", 0.0095, 0.8124, 0.8636], ["O", 0.3615, 0.3044, 0.7655], ["O", 0.3741, 0.0515, 0.6569], ["O", 0.0446, 0.9166, 0.7494], ["O", 0.1253, 0.7872, 0.8794], ["O", 0.2202, 0.1293, 0.9163], ["O", 0.0421, 0.8315, 0.8298], ["Si", 0.1312, 0.4571, 0.7854], ["Si", 0.5267, 0.5604, 0.8335], ["O", 0.0162, 0.5375, 0.6355], ["O", 0.0315, 0.3327, 0.9138], ["O", 0.2689, 0.7997, 0.6822], ["O", 0.4387, 0.965, 0.9605], ["O", 0.3876, 0.8634, 0.629], ["O", 0.5283, 0.5855, 0.6781], ["O", 0.4672, 0.321, 0.6774], ["O", 0.8387, 0.4871, 0.7289], ["O", 0.6209, 0.4951, 0.7517], ["O", 0.6719, 0.5122, 0.9129], ["Nb", 0.7765, 0.8751, 0.9223], ["O", 0.3231, 0.0193, 0.8157], ["Si", 0.7445, 0.8535, 0.8107], ["Si", 0.4082, 0.623, 0.6735], ["Si", 0.0134, 0.835, 0.9502], ["O", 0.8182, 0.3521, 0.829], ["O", 0.679, 0.1184, 0.8613], ["O", 0.3974, 0.0586, 0.761], ["O", 0.7191, 0.8755, 0.9594], ["Si", 0.3155, 0.8238, 0.9466], ["O", 0.28, 0.199, 0.6371], ["Si", 0.7517, 0.2316, 0.6562], ["O", 0.9824, 0.6232, 0.6833], ["O", 0.7657, 0.9072, 0.6804], ["O", 0.575, 0.5468, 0.9628], ["O", 0.0456, 0.9735, 0.9667], ["O", 0.8695, 0.6747, 0.637]]}, "structure_after_r2scan": {"lattice_angstrom": [[9.567, 5.524, 0.0], [-9.567, 5.524, 0.0], [0.0, 0.0, 46.86]], "sites_fractional": [["Ga", 0.9976, 0.4995, 0.5975], ["Ga", 0.1596, 0.829, 0.5963], ["Ga", 0.9917, 0.9963, 0.6008], ["Ga", 0.166, 0.3336, 0.5936], ["Ga", 0.3378, 0.6728, 0.6052], ["Ga", 0.3245, 0.1697, 0.6002], ["Ga", 0.5046, 0.4982, 0.5988], ["Ga", 0.6636, 0.834, 0.5968], ["Ga", 0.4878, 0.9854, 0.5972], ["Ga", 0.6594, 0.3251, 0.5998], ["Ga", 0.8279, 0.6612, 0.5991], ["Ga", 0.8321, 0.1679, 0.5987], ["N", 0.1708, 0.6669, 0.5856], ["N", 0.3262, 0.0022, 0.5861], ["N", 0.157, 0.1622, 0.5849], ["N", 0.3359, 0.5016, 0.5871], ["N", 0.495, 0.8251, 0.5833], ["N", 0.4943, 0.3264, 0.5849], ["N", 0.6673, 0.6682, 0.5848], ["N", 0.8318, 0.0017, 0.5851], ["N", 0.6583, 0.1558, 0.5852], ["N", 0.8259, 0.4928, 0.5848], ["N", 0.9956, 0.8333, 0.5851], ["N", 0.0002, 0.3349, 0.5843], ["Ga", 0.169, 0.6666, 0.5439], ["Ga", 0.3327, 0.0012, 0.5437], ["Ga", 0.1652, 0.1646, 0.5431], ["Ga", 0.3357, 0.5029, 0.5441], ["Ga", 0.4988, 0.8315, 0.5429], ["Ga", 0.4996, 0.332, 0.5437], ["Ga", 0.6674, 0.6671, 0.5434], ["Ga", 0.8335, 0.0004, 0.5436], ["Ga", 0.6654, 0.1652, 0.5437], ["Ga", 0.8316, 0.4989, 0.5436], ["Ga", 0.9988, 0.8335, 0.5435], ["Ga", 0.9991, 0.3336, 0.5426], ["N", 0.0, 0.5, 0.5297], ["N", 0.1667, 0.8333, 0.5297], ["N", 0.0, 0.0, 0.5297], ["N", 0.1667, 0.3333, 0.5297], ["N", 0.3333, 0.6667, 0.5297], ["N", 0.3333, 0.1667, 0.5297], ["N", 0.5, 0.5, 0.5297], ["N", 0.6667, 0.8333, 0.5297], ["N", 0.5, 0.0, 0.5297], ["N", 0.6667, 0.3333, 0.5297], ["N", 0.8333, 0.6667, 0.5297], ["N", 0.8333, 0.1667, 0.5297], ["Ga", 0.0, 0.5, 0.4879], ["Ga", 0.1667, 0.8333, 0.4879], ["Ga", 0.0, 0.0, 0.4879], ["Ga", 0.1667, 0.3333, 0.4879], ["Ga", 0.3333, 0.6667, 0.4879], ["Ga", 0.3333, 0.1667, 0.4879], ["Ga", 0.5, 0.5, 0.4879], ["Ga", 0.6667, 0.8333, 0.4879], ["Ga", 0.5, 0.0, 0.4879], ["Ga", 0.6667, 0.3333, 0.4879], ["Ga", 0.8333, 0.6667, 0.4879], ["Ga", 0.8333, 0.1667, 0.4879], ["N", 0.1667, 0.6667, 0.4742], ["N", 0.3333, 1.0, 0.4742], ["N", 0.1667, 0.1667, 0.4742], ["N", 0.3333, 0.5, 0.4742], ["N", 0.5, 0.8333, 0.4742], ["N", 0.5, 0.3333, 0.4742], ["N", 0.6667, 0.6667, 0.4742], ["N", 0.8333, 1.0, 0.4742], ["N", 0.6667, 0.1667, 0.4742], ["N", 0.8333, 0.5, 0.4742], ["N", 0.0, 0.8333, 0.4742], ["N", 1.0, 0.3333, 0.4742], ["Ga", 0.1667, 0.6667, 0.4325], ["Ga", 0.3333, 1.0, 0.4325], ["Ga", 0.1667, 0.1667, 0.4325], ["Ga", 0.3333, 0.5, 0.4325], ["Ga", 0.5, 0.8333, 0.4325], ["Ga", 0.5, 0.3333, 0.4325], ["Ga", 0.6667, 0.6667, 0.4325], ["Ga", 0.8333, 1.0, 0.4325], ["Ga", 0.6667, 0.1667, 0.4325], ["Ga", 0.8333, 0.5, 0.4325], ["Ga", 0.0, 0.8333, 0.4325], ["Ga", 1.0, 0.3333, 0.4325], ["N", 0.0, 0.5, 0.4188], ["N", 0.1667, 0.8333, 0.4188], ["N", 0.0, 0.0, 0.4188], ["N", 0.1667, 0.3333, 0.4188], ["N", 0.3333, 0.6667, 0.4188], ["N", 0.3333, 0.1667, 0.4188], ["N", 0.5, 0.5, 0.4188], ["N", 0.6667, 0.8333, 0.4188], ["N", 0.5, 0.0, 0.4188], ["N", 0.6667, 0.3333, 0.4188], ["N", 0.8333, 0.6667, 0.4188], ["N", 0.8333, 0.1667, 0.4188], ["Ga", 0.0, 0.5, 0.3771], ["Ga", 0.1667, 0.8333, 0.3771], ["Ga", 0.0, 0.0, 0.3771], ["Ga", 0.1667, 0.3333, 0.3771], ["Ga", 0.3333, 0.6667, 0.3771], ["Ga", 0.3333, 0.1667, 0.3771], ["Ga", 0.5, 0.5, 0.3771], ["Ga", 0.6667, 0.8333, 0.3771], ["Ga", 0.5, 0.0, 0.3771], ["Ga", 0.6667, 0.3333, 0.3771], ["Ga", 0.8333, 0.6667, 0.3771], ["Ga", 0.8333, 0.1667, 0.3771], ["N", 0.1667, 0.6667, 0.3634], ["N", 0.3333, 1.0, 0.3634], ["N", 0.1667, 0.1667, 0.3634], ["N", 0.3333, 0.5, 0.3634], ["N", 0.5, 0.8333, 0.3634], ["N", 0.5, 0.3333, 0.3634], ["N", 0.6667, 0.6667, 0.3634], ["N", 0.8333, 1.0, 0.3634], ["N", 0.6667, 0.1667, 0.3634], ["N", 0.8333, 0.5, 0.3634], ["N", 0.0, 0.8333, 0.3634], ["N", 1.0, 0.3333, 0.3634], ["H", 0.3333, 1.0, 0.3416], ["H", 0.1667, 0.1667, 0.3416], ["H", 0.3333, 0.5, 0.3416], ["H", 0.5, 0.8333, 0.3416], ["H", 0.6667, 0.6667, 0.3416], ["H", 0.6667, 0.1667, 0.3416], ["H", 0.8333, 0.5, 0.3416], ["H", 0.0, 0.8333, 0.3416], ["H", 1.0, 0.3333, 0.3416], ["Ga", 0.0041, 0.5028, 0.0018], ["Ga", 0.1686, 0.8367, 0.0021], ["Ga", 0.0059, 0.0021, 0.003], ["Ga", 0.1686, 0.3316, 0.9993], ["Ga", 0.3348, 0.672, 0.9979], ["Ga", 0.3381, 0.1746, 1.0], ["Ga", 0.5105, 0.506, 0.9993], ["Ga", 0.6751, 0.841, 0.9984], ["Ga", 0.4977, 0.9995, 0.9978], ["Ga", 0.6686, 0.3337, 0.9985], ["Ga", 0.8376, 0.6689, 0.0039], ["Ga", 0.8398, 0.1728, 1.0], ["N", 0.1708, 0.6718, 0.0143], ["N", 0.3343, 0.0053, 0.0134], ["N", 0.1713, 0.1716, 0.0145], ["N", 0.3367, 0.5029, 0.0106], ["N", 0.5049, 0.8357, 0.0122], ["N", 0.5068, 0.339, 0.0139], ["N", 0.6735, 0.6759, 0.0143], ["N", 0.8393, 0.0057, 0.0138], ["N", 0.6668, 0.1648, 0.012], ["N", 0.834, 0.4994, 0.0147], ["N", 0.0044, 0.8343, 0.0163], ["N", 0.0083, 0.3381, 0.0144], ["Ga", 0.1674, 0.6673, 0.0557], ["Ga", 0.334, 0.0013, 0.0552], ["Ga", 0.1679, 0.168, 0.0558], ["Ga", 0.3335, 0.5003, 0.0541], ["Ga", 0.501, 0.8338, 0.0543], ["Ga", 0.5016, 0.3344, 0.0551], ["Ga", 0.6671, 0.6684, 0.0556], ["Ga", 0.8333, 0.0004, 0.0553], ["Ga", 0.6661, 0.1661, 0.0544], ["Ga", 0.8326, 0.4989, 0.0558], ["Ga", 0.0009, 0.8333, 0.057], ["Ga", 0.0014, 0.3336, 0.0556], ["N", 0.0, 0.5, 0.0691], ["N", 0.1667, 0.8333, 0.0691], ["N", 0.0, 0.0, 0.0691], ["N", 0.1667, 0.3333, 0.0691], ["N", 0.3333, 0.6667, 0.0691], ["N", 0.3333, 0.1667, 0.0691], ["N", 0.5, 0.5, 0.0691], ["N", 0.6667, 0.8333, 0.0691], ["N", 0.5, 0.0, 0.0691], ["N", 0.6667, 0.3333, 0.0691], ["N", 0.8333, 0.6667, 0.0691], ["N", 0.8333, 0.1667, 0.0691], ["Ga", 0.0, 0.5, 0.1108], ["Ga", 0.1667, 0.8333, 0.1108], ["Ga", 0.0, 0.0, 0.1108], ["Ga", 0.1667, 0.3333, 0.1108], ["Ga", 0.3333, 0.6667, 0.1108], ["Ga", 0.3333, 0.1667, 0.1108], ["Ga", 0.5, 0.5, 0.1108], ["Ga", 0.6667, 0.8333, 0.1108], ["Ga", 0.5, 0.0, 0.1108], ["Ga", 0.6667, 0.3333, 0.1108], ["Ga", 0.8333, 0.6667, 0.1108], ["Ga", 0.8333, 0.1667, 0.1108], ["N", 0.1667, 0.6667, 0.1245], ["N", 0.3333, 1.0, 0.1245], ["N", 0.1667, 0.1667, 0.1245], ["N", 0.3333, 0.5, 0.1245], ["N", 0.5, 0.8333, 0.1245], ["N", 0.5, 0.3333, 0.1245], ["N", 0.6667, 0.6667, 0.1245], ["N", 0.8333, 1.0, 0.1245], ["N", 0.6667, 0.1667, 0.1245], ["N", 0.8333, 0.5, 0.1245], ["N", 0.0, 0.8333, 0.1245], ["N", 1.0, 0.3333, 0.1245], ["Ga", 0.1667, 0.6667, 0.1663], ["Ga", 0.3333, 1.0, 0.1663], ["Ga", 0.1667, 0.1667, 0.1663], ["Ga", 0.3333, 0.5, 0.1663], ["Ga", 0.5, 0.8333, 0.1663], ["Ga", 0.5, 0.3333, 0.1663], ["Ga", 0.6667, 0.6667, 0.1663], ["Ga", 0.8333, 1.0, 0.1663], ["Ga", 0.6667, 0.1667, 0.1663], ["Ga", 0.8333, 0.5, 0.1663], ["Ga", 0.0, 0.8333, 0.1663], ["Ga", 1.0, 0.3333, 0.1663], ["N", 0.0, 0.5, 0.1799], ["N", 0.1667, 0.8333, 0.1799], ["N", 0.0, 0.0, 0.1799], ["N", 0.1667, 0.3333, 0.1799], ["N", 0.3333, 0.6667, 0.1799], ["N", 0.3333, 0.1667, 0.1799], ["N", 0.5, 0.5, 0.1799], ["N", 0.6667, 0.8333, 0.1799], ["N", 0.5, 0.0, 0.1799], ["N", 0.6667, 0.3333, 0.1799], ["N", 0.8333, 0.6667, 0.1799], ["N", 0.8333, 0.1667, 0.1799], ["Ga", 0.0, 0.5, 0.2217], ["Ga", 0.1667, 0.8333, 0.2217], ["Ga", 0.0, 0.0, 0.2217], ["Ga", 0.1667, 0.3333, 0.2217], ["Ga", 0.3333, 0.6667, 0.2217], ["Ga", 0.3333, 0.1667, 0.2217], ["Ga", 0.5, 0.5, 0.2217], ["Ga", 0.6667, 0.8333, 0.2217], ["Ga", 0.5, 0.0, 0.2217], ["Ga", 0.6667, 0.3333, 0.2217], ["Ga", 0.8333, 0.6667, 0.2217], ["Ga", 0.8333, 0.1667, 0.2217], ["N", 0.1667, 0.6667, 0.2354], ["N", 0.3333, 1.0, 0.2354], ["N", 0.1667, 0.1667, 0.2354], ["N", 0.3333, 0.5, 0.2354], ["N", 0.5, 0.8333, 0.2354], ["N", 0.5, 0.3333, 0.2354], ["N", 0.6667, 0.6667, 0.2354], ["N", 0.8333, 1.0, 0.2354], ["N", 0.6667, 0.1667, 0.2354], ["N", 0.8333, 0.5, 0.2354], ["N", 0.0, 0.8333, 0.2354], ["N", 1.0, 0.3333, 0.2354], ["H", 0.3333, 1.0, 0.2571], ["H", 0.1667, 0.1667, 0.2571], ["H", 0.3333, 0.5, 0.2571], ["H", 0.5, 0.8333, 0.2571], ["H", 0.6667, 0.6667, 0.2571], ["H", 0.6667, 0.1667, 0.2571], ["H", 0.8333, 0.5, 0.2571], ["H", 0.0, 0.8333, 0.2571], ["H", 1.0, 0.3333, 0.2571], ["O", 0.6305, 0.748, 0.8336], ["O", 0.1716, 0.8269, 0.7825], ["O", 0.6231, 0.0597, 0.7505], ["O", 0.3328, 0.5999, 0.6434], ["Si", 0.9907, 0.652, 0.6497], ["O", 0.9989, 0.5076, 0.9633], ["O", 0.4593, 0.9236, 0.7943], ["O", 0.7239, 0.1485, 0.7995], ["Nb", 0.0523, 0.9077, 0.7928], ["O", 0.6554, 0.2803, 0.6373], ["O", 0.2775, 0.1525, 0.8575], ["O", 0.9563, 0.39, 0.7849], ["O", 0.1589, 0.8309, 0.955], ["O", 0.3784, 0.7708, 0.734], ["Si", 0.2788, 0.8343, 0.8797], ["Si", 0.0524, 0.3299, 0.8819], ["Si", 0.8311, 0.4812, 0.6941], ["Si", 0.571, 0.4734, 0.6667], ["Si", 0.3318, 0.9496, 0.7863], ["Si", 0.1631, 0.1264, 0.8814], ["Si", 0.6449, 0.9156, 0.6634], ["O", 0.3287, 0.8334, 0.912], ["Si", 0.1959, 0.2399, 0.7752], ["O", 0.1303, 0.1983, 0.7438], ["Si", 0.2952, 0.8833, 0.6528], ["O", 0.1255, 0.101, 0.7957], ["O", 0.3721, 0.9869, 0.8657], ["O", 0.8481, 0.6825, 0.8706], ["O", 0.5266, 0.2292, 0.8375], ["O", 0.0267, 0.9719, 0.8759], ["O", 0.5267, 0.5267, 0.8031], ["O", 0.1478, 0.2611, 0.8767], ["O", 0.168, 0.352, 0.7914], ["Si", 0.4011, 0.8492, 0.7041], ["O", 0.8844, 0.215, 0.9628], ["Si", 0.6852, 0.4055, 0.7471], ["O", 0.7055, 0.3835, 0.8763], ["O", 0.1752, 0.538, 0.7547], ["O", 0.7221, 0.957, 0.8898], ["Si", 0.3737, 0.0991, 0.8436], ["O", 0.4699, 0.0131, 0.7076], ["O", 0.1895, 0.5777, 0.8122], ["Nb", 0.093, 0.0445, 0.7178], ["O", 0.6763, 0.8998, 0.7863], ["O", 0.3092, 0.6968, 0.9603], ["Si", 0.7121, 0.5323, 0.8796], ["O", 0.5848, 0.5203, 0.8597], ["O", 0.0121, 0.1203, 0.6922], ["O", 0.8062, 0.0048, 0.8358], ["O", 0.7106, 0.3617, 0.7782], ["O", 0.6435, 0.0603, 0.6641], ["O", 0.8585, 0.8385, 0.7997], ["O", 0.9349, 0.079, 0.9245], ["Si", 0.6203, 0.0069, 0.7827], ["Si", 0.676, 0.2719, 0.8517], ["O", 0.904, 0.2196, 0.8695], ["Si", 0.2458, 0.5812, 0.8445], ["O", 0.3013, 0.7324, 0.8587], ["O", 0.9828, 0.8885, 0.6918], ["O", 0.6032, 0.704, 0.9163], ["Nb", 0.8517, 0.5049, 0.9438], ["Si", 0.9298, 0.9766, 0.6724], ["O", 0.1189, 0.4735, 0.8646], ["O", 0.2973, 0.5601, 0.7023], ["O", 0.6925, 0.3479, 0.9598], ["O", 0.5778, 0.2631, 0.7302], ["Si", 0.3168, 0.6009, 0.7363], ["O", 0.5774, 0.4923, 0.633], ["O", 0.6293, 0.8352, 0.6347], ["O", 0.9644, 0.9907, 0.6393], ["Si", 0.8017, 0.3169, 0.7974], ["O", 0.8929, 0.6884, 0.9649], ["Si", 0.5138, 0.1013, 0.7369], ["O", 0.1538, 0.2802, 0.956], ["Si", 0.9946, 0.2282, 0.9397], ["Si", 0.3403, 0.171, 0.6663], ["O", 0.9108, 0.518, 0.9095], ["Si", 0.7706, 0.069, 0.8638], ["Si", 0.2869, 0.2673, 0.9383], ["O", 0.915, 0.8265, 0.9223], ["O", 0.1356, 0.8093, 0.6397], ["Si", 0.5512, 0.5492, 0.9294], ["O", 0.8628, 0.2185, 0.6361], ["O", 0.4969, 0.8013, 0.683], ["O", 0.371, 0.546, 0.8438], ["O", 0.7128, 0.5144, 0.6831], ["O", 0.3592, 0.2282, 0.9629], ["O", 0.4218, 0.5667, 0.7538], ["O", 0.2583, 0.1073, 0.6968], ["Si", 0.481, 0.4776, 0.7706], ["O", 0.3921, 0.4185, 0.9234], ["O", 0.8066, 0.3302, 0.683], ["Si", 0.0037, 0.8181, 0.8653], ["O", 0.3644, 0.3125, 0.772], ["O", 0.3715, 0.0485, 0.656], ["O", 0.041, 0.9267, 0.7515], ["O", 0.117, 0.794, 0.8826], ["O", 0.2205, 0.1443, 0.9143], ["O", 0.0462, 0.8406, 0.832], ["Si", 0.1231, 0.4681, 0.786], ["Si", 0.5267, 0.5815, 0.8352], ["O", 0.0125, 0.533, 0.6353], ["O", 0.0383, 0.3487, 0.9158], ["O", 0.2702, 0.8024, 0.683], ["O", 0.4394, 0.9719, 0.9606], ["O", 0.3873, 0.8601, 0.6292], ["O", 0.5137, 0.5729, 0.6795], ["O", 0.4677, 0.315, 0.677], ["O", 0.8271, 0.4822, 0.7287], ["O", 0.6134, 0.4997, 0.752], ["O", 0.6708, 0.5216, 0.914], ["Nb", 0.7745, 0.8872, 0.9224], ["O", 0.3137, 0.0362, 0.8122], ["Si", 0.7455, 0.8721, 0.8143], ["Si", 0.3992, 0.6173, 0.6741], ["Si", 0.0106, 0.84, 0.9499], ["O", 0.8027, 0.3637, 0.8297], ["O", 0.6568, 0.12, 0.8598], ["O", 0.3786, 0.0456, 0.7575], ["O", 0.7187, 0.8847, 0.9596], ["Si", 0.3159, 0.8327, 0.9461], ["O", 0.2777, 0.197, 0.6372], ["Si", 0.7459, 0.2279, 0.6551], ["O", 0.9768, 0.6147, 0.6833], ["O", 0.7683, 0.9192, 0.6814], ["O", 0.5727, 0.5562, 0.9631], ["O", 0.043, 0.9785, 0.9663], ["O", 0.8691, 0.6729, 0.6368]]}, "definitions": "The barrier for holes is the channel's valence edge less the insulator's, and that for electrons is the insulator's conduction edge less the channel's. By our own rule, the glass's valence edge passes over one filled level for every 20 anions, which in oxides usually puts it 0.2 to 0.7 eV under the highest, and with nitrogen can put it further. Its conduction edge passes over up to as many empty levels that are spread over fewer than ten atoms.", "run_times": ["r²SCAN and HSE06 on the channel's crystal (4 atoms): 11 s on 16 vCPUs (Intel Xeon).", "melt, quench and vibrations of the glass with PET-MAD, 6 runs (113 atoms): 2,603 to 3,051 s each on 4 vCPUs (AMD EPYC).", "r²SCAN relaxation of the glass in the DFT code, 6 runs (113 atoms): 96 to 999 s each on 16 vCPUs (AMD EPYC, Intel Xeon).", "levels of the glass in the DFT code, once with HSE06 and twice with dielectric-dependent PBE0, 6 runs (113 atoms): 192 to 512 s each on 16 vCPUs (AMD EPYC, Intel Xeon).", "melt and quench of the insulator on the channel with PET-MAD, 10 runs (296 atoms): 634 to 1,875 s each on 16 vCPUs (AMD EPYC, Intel Xeon).", "r²SCAN relaxation of the stack in the DFT code, 10 runs (386 atoms): 375 to 1,312 s each on 16 vCPUs (AMD EPYC, Intel Xeon)."]}